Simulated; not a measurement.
{"formula": "K8OI3Br3", "space_group": "R-3m", "property": "relaxed structure and formation energy", "method": {"name": "r²SCAN+rVV10", "program": "dft"}, "notes": ["A learned potential took the relaxation's first steps, and DFT finished it. No distortion of lower symmetry was looked for, except any that an order of spins or orbitals brings, so the crystal may be unstable against one.", "The values with spin–orbit coupling rest on a further run, with no atom moved. All the others leave it out.", "The hull is built from a list of measured and predicted phases of these elements, in the same method. Most of those were relaxed by a learned potential and then loosely by DFT, which in a few left the potential's cell as it was.", "A label such as K1 counts that element's sites, in the structure's order.", "The formation energy is relative to bcc K, O₂ molecules, solid I₂ and solid Br₂.", "Our list of phases has no other structure of this formula, so none was compared.", "The gap in r²SCAN+rVV10 is typically 20 to 30% too narrow, by our tests."], "values": {"formation_energy_eV_per_atom": -1.69, "energy_above_hull_meV_per_atom": 40, "cohesive_energy_eV_per_atom": 2.96, "band_gap_eV": 2.34, "gap_is_direct": true, "least_direct_gap_eV": 2.34, "density_g_per_cm3": 2.66, "volume_Å3_per_atom": 39.57, "magnetic_order": "none", "formation_energy_with_spin_orbit_eV_per_atom": -1.683, "band_gap_with_spin_orbit_eV": 2.34, "least_direct_gap_with_spin_orbit_eV": 2.34, "dimensions_of_bonding": 3, "is_polar": false, "nearest_neighbours_Å": {"K–O": 2.64, "K–Br": 3.25, "K–I": 3.43}, "neighbours": {"K1": "3 Br at 3.25 Å and 3 I at 3.43 Å [KBr₃I₃ octahedron, angles 85 to 92°]", "K2": "1 O at 2.64 Å, 2 Br at 3.32 Å and 2 I at 3.49 Å [KOBr₂I₂ square pyramid]", "O": "6 K at 2.64 Å", "I": "6 K (2 at 3.43 and 4 at 3.49 Å)", "Br": "6 K (2 at 3.25 and 4 at 3.32 Å)"}, "shortest_distances_of_other_pairs_Å": {"K–K": 3.69}, "lowest_mixture_of_other_formulas": [{"formula": "K4OI2", "space_group": "I4/mmm", "share_of_atoms": 0.467, "formation_energy_eV_per_atom": -1.526, "structure_is_from": "the Materials Project"}, {"formula": "KBr", "space_group": "Fm-3m", "share_of_atoms": 0.4, "formation_energy_eV_per_atom": -1.979, "structure_is_from": "the Materials Project"}, {"formula": "KI", "space_group": "Fm-3m", "share_of_atoms": 0.133, "formation_energy_eV_per_atom": -1.693, "structure_is_from": "the Materials Project"}], "energy_above_that_mixture_meV_per_atom": 40}, "structure": {"cell": {"a": 9.306, "c": 23.74}, "sites": [["K", "6c", 0, 0, 0.2566], ["K", "18h", 0.1353, 0.8647, 0.0628], ["O", "3a", 0, 0, 0], ["I", "9d", 0.5, 0, 0.5], ["Br", "9e", 0.5, 0, 0]], "relaxed_in": "r²SCAN+rVV10", "before_relaxation": {"source": "a calculated one from the Alexandria database", "space_group": "R-3m", "cell": {"a": 9.534, "c": 24.247}, "sites": [["K", "6c", 0, 0, 0.2565], ["K", "18h", 0.1343, 0.8657, 0.0627], ["O", "3a", 0, 0, 0], ["I", "9d", 0.5, 0, 0.5], ["Br", "9e", 0.5, 0, 0]]}}, "notes_on_the_results": {"notes": ["No moments survive from a start with parallel spins.", "The band gap is direct, at Γ."], "on_the_method": {"known_error": "On compounds with a large volume per atom in our tests, it missed measured formation enthalpies by 0.06 eV per atom and volumes by 1.7% on average. Its competing phases and elements may have used any of our builds. Put on one zero, their energies agreed within 0.13 meV per atom in nine of ten, but about one magnetic run in fifty ended in another state."}}, "run_times": {"relaxation_and_ground_state": ["The learned potential PET-MAD, first guess at the structure, which DFT may not use (15 atoms): 10 s on 4 vCPUs (AMD EPYC).", "r²SCAN+rVV10 single point, 2 runs (15 atoms, 16 k-points): 15 s and 22 s (spin-polarised) on 4 vCPUs (Intel Xeon).", "r²SCAN+rVV10 relaxation, 2 runs (15 atoms): 8 s (16 k-points, 5 steps) and 14 s (4×4×4 k-mesh, 2 steps) on 16 vCPUs (Intel Xeon).", "r²SCAN+rVV10 single point with band energies (15 atoms, 16 k-points, bands at 26 k-points): 10 s on 16 vCPUs (Intel Xeon).", "r²SCAN+rVV10 single point with band energies (15 atoms, 16 k-points, bands at 3 k-points): 16 s on 4 vCPUs (Intel Xeon).", "r²SCAN+rVV10+SOC single point with band energies (15 atoms, 16 k-points, bands at 7 k-points): 29 s on 16 vCPUs (Intel Xeon).", "Together these used 20 vCPU-minutes."]}}